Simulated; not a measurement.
{"material": "Rh(111) on SnO₂(110) (rutile structure)", "family": "metal films on oxides and halides", "design": {"metal": "Rh(111)", "substrate": "SnO2(110)"}, "interface": "Rh(111) on SnO₂(110) (rutile structure)", "metal_structure": "fcc", "model": "A clean film on a clean face, at 0 K. It is strained to a common cell with at least six of its atoms to a layer, and never to a smaller one or a multiple of that, even where the two lattices match, so it usually meets the face at many different sites. The work of adhesion is the work to part them, or twice the metal's surface energy if that is less. The contact angle follows from it by the Young–Dupré equation.", "method": "r²SCAN+rVV10 with PAW at 450 eV, in the DFT code. The learned potential PET-MAD searched for the face's reconstruction and the film's placing, and DFT relaxed the lowest that it found, with the ceramic's lower half held and the film's outer layers rigid. There is no dipole correction. Each material's crystal and surface energy, and an insulator's band edges, were calculated once beforehand, and aren't among this design's timed runs.", "check_against_measurements": {"summary": "The work of adhesion was compared with published wetting, mostly read at second hand (Harding 1970, Ogino 1973, Li 1992, Gladkikh 2015, and others). Nearly all is of liquid drops, whose works were divided by 0.78, the median ratio of the liquids' measured tensions to the calculated surface energies. On 46 pairs, changes were 0.73 J/m² off, against 0.84 for predicting none, but changes of substrate alone were no better than predicting none, and Fe, Co and Ni on silica came out about 1 J/m² too low. So the least change is supported only for a change of metal. A single contact angle, fitted to all pairs, does better, at 0.60. Pairs that reacted in the laboratory were left out, though some are allowed here, such as Ti on MgO. The angle was not scored, and the height and the barrier are unchecked. Three pairs that were found later, on Y₂O₃ and BaTiO₃, were missed by 0.4 to 0.6 J/m², and leave those figures nearly as they are. Only 16 of the listed crystals were compared, so the rest are unchecked, as are films of Sb, Bi and compounds.", "properties": {"work of adhesion": {"bar": "missed, with an error in a change of 0.73 J/m² where at most 0.45 was allowed, and 73% of signs right where 80% were needed", "least_change_taken_as_resolved": "0.8 J/m²"}}, "failed": {"a work of adhesion's change between two substrates": "an error in a change of 0.68 J/m², against a bar of 0.45 and 0.60 for predicting no change"}}, "warnings": ["A barrier below about 1 eV may be no barrier at all, since r²SCAN's Fermi level stops near its own conduction edge, which lies up to 0.8 eV below HSE06's."], "work_of_adhesion_J_per_m2": 1.89, "work_to_part_J_per_m2": 1.89, "work_to_part_before_sides_relax_J_per_m2": 2.67, "work_to_part_by_PET_MAD_J_per_m2": 1.24, "given_back_as_sides_relax_J_per_m2": {"film": 0.06, "ceramic": 0.72}, "contact_angle_degrees": 107, "metal_surface_energy_J_per_m2": 2.67, "ceramic_surface_energy_mean_of_both_faces_J_per_m2": 1.61, "first_layer_above_highest_ceramic_atom_angstrom": 1.68, "first_layer_to_nearest_ceramic_atom": {"Rh–O": {"least_angstrom": 1.97, "mean_angstrom": 2.69, "film_atoms": 10, "film_atoms_near_the_least": 4, "near_means_within_angstrom": 0.35}, "Rh–Sn": {"least_angstrom": 2.77, "mean_angstrom": 3.27, "film_atoms": 10, "film_atoms_near_the_least": 2, "near_means_within_angstrom": 0.35}}, "in_the_top_angstrom_of_a_cell_of_the_bare_face": "1 O", "area_angstrom2": 64.4, "film_principal_strains": [0.0498, -0.0131], "angle_as_laid_between_film_shortest_in_plane_bond_and_face_shortest_repeat_degrees": 14.7, "k_mesh": [4, 3, 1], "electron_barrier_with_HSE06_edges_eV": 0.15, "ceramic_HSE06_gap_on_its_mesh_eV": 2.92, "barrier_range_over_the_middle_atoms_eV": 1.35, "barrier_definition": "The bulk's HSE06 conduction edge, lined up on the electrostatic potential at the slab's middle atoms, less the slab's r²SCAN+rVV10 Fermi level. The range is the span of those atoms' line-ups. That span is between single sites of a thin, relaxed slab, and isn't the mean's error. In 173 test designs the innermost atoms alone moved the mean by at most about 0.25 eV.", "bulk_HSE06_and_r2SCAN_edges_seconds_on_16_CPUs": 33, "structure_relaxed_by_PET_MAD": {"cell_angstrom": [[-6.712, 3.197, 0.0], [-6.712, -6.395, 0.0], [0.0, 0.0, 28.534]], "elements": ["O", "O", "O", "Sn", "Sn", "Sn", "Sn", "Sn", "Sn", "O", "O", "O", "O", "O", "O", "O", "O", "O", "O", "O", "O", "Sn", "Sn", "Sn", "Sn", "Sn", "Sn", "O", "O", "O", "O", "O", "O", "O", "O", "O", "O", "O", "O", "Sn", "Sn", "Sn", "Sn", "Sn", "Sn", "O", "O", "O", "O", "O", "O", "O", "O", "O", "Rh", "Rh", "Rh", "Rh", "Rh", "Rh", "Rh", "Rh", "Rh", "Rh", "Rh", "Rh", "Rh", "Rh", "Rh", "Rh", "Rh", "Rh", "Rh", "Rh", "Rh", "Rh", "Rh", "Rh", "Rh", "Rh", "Rh", "Rh", "Rh", "Rh", "Rh", "Rh", "Rh", "Rh", "Rh", "Rh", "Rh", "Rh", "Rh", "Rh"], "positions_angstrom": [[-10.069, -3.197, 5.5], [-3.357, -0.0, 5.5], [-3.357, -3.197, 5.5], [-6.712, -3.198, 6.886], [-0.0, -0.0, 6.886], [-6.712, -0.0, 6.886], [-10.068, -1.599, 6.672], [-3.356, 1.599, 6.672], [-3.356, -1.599, 6.672], [-5.468, -4.796, 6.657], [-5.468, 1.598, 6.657], [-5.468, -1.599, 6.657], [-7.956, -1.599, 6.657], [-7.956, -4.796, 6.657], [-7.956, 1.598, 6.657], [-10.067, -3.198, 8.12], [-3.355, -0.0, 8.12], [-10.067, -0.0, 8.12], [-6.712, -3.197, 8.879], [-0.0, -0.0, 8.879], [-6.712, -0.0, 8.879], [-10.068, -3.197, 10.178], [-3.356, 0.0, 10.178], [-3.356, -3.197, 10.178], [-6.712, -1.599, 10.178], [-6.712, -4.796, 10.178], [-6.712, 1.599, 10.178], [-8.764, -1.599, 10.178], [-8.764, -4.796, 10.178], [-2.052, -1.599, 10.178], [-11.371, -1.599, 10.178], [-4.66, 1.599, 10.178], [-4.66, -1.599, 10.178], [-6.707, -3.184, 11.546], [-0.002, -0.017, 11.549], [-6.707, 0.002, 11.523], [-10.078, -3.196, 12.224], [-3.391, 0.023, 12.194], [-3.328, -3.216, 12.192], [-6.685, -3.208, 13.671], [-0.038, 0.018, 13.672], [-6.705, -0.001, 13.596], [-10.065, -1.602, 13.479], [-3.359, 1.609, 13.485], [-3.354, -1.6, 13.41], [-5.388, -4.827, 13.494], [-5.404, 1.605, 13.69], [-5.404, -1.578, 13.539], [-8.019, -1.591, 13.636], [-8.039, -4.764, 13.468], [-8.016, 1.568, 13.55], [-10.04, -3.186, 14.853], [-3.311, -0.033, 14.696], [-3.405, -3.168, 14.704], [-11.211, -2.312, 16.581], [-13.824, -2.899, 16.416], [-14.501, -5.45, 16.529], [-15.852, -0.953, 16.612], [-16.544, -3.514, 16.639], [-10.498, 0.272, 16.632], [-18.627, -1.629, 16.587], [-19.275, -4.163, 16.503], [-13.216, -0.324, 16.421], [-15.137, 1.576, 16.593], [-10.021, -1.199, 18.72], [-12.673, -1.842, 18.659], [-13.4, -4.382, 18.702], [-14.682, 0.079, 18.72], [-15.368, -2.444, 18.68], [-16.078, -5.008, 18.709], [-17.42, -0.564, 18.733], [-18.09, -3.121, 18.707], [-12.022, 0.706, 18.689], [-20.747, -3.753, 18.683], [-8.874, -0.137, 20.847], [-11.559, -0.777, 20.847], [-12.23, -3.335, 20.847], [-13.573, 1.142, 20.847], [-14.244, -1.416, 20.847], [-14.915, -3.974, 20.847], [-16.258, 0.502, 20.847], [-16.929, -2.056, 20.847], [-17.6, -4.614, 20.847], [-19.613, -2.695, 20.847], [-11.112, -2.269, 23.034], [-13.796, -2.908, 23.034], [-14.468, -5.466, 23.034], [-15.81, -0.99, 23.034], [-16.481, -3.548, 23.034], [-10.441, 0.289, 23.034], [-18.495, -1.629, 23.034], [-19.166, -4.187, 23.034], [-13.125, -0.35, 23.034], [-15.139, 1.568, 23.034]]}, "structure_relaxed_by_DFT": {"cell_angstrom": [[-6.712, 3.197, 0.0], [-6.712, -6.395, 0.0], [0.0, 0.0, 28.534]], "elements": ["O", "O", "O", "Sn", "Sn", "Sn", "Sn", "Sn", "Sn", "O", "O", "O", "O", "O", "O", "O", "O", "O", "O", "O", "O", "Sn", "Sn", "Sn", "Sn", "Sn", "Sn", "O", "O", "O", "O", "O", "O", "O", "O", "O", "O", "O", "O", "Sn", "Sn", "Sn", "Sn", "Sn", "Sn", "O", "O", "O", "O", "O", "O", "O", "O", "O", "Rh", "Rh", "Rh", "Rh", "Rh", "Rh", "Rh", "Rh", "Rh", "Rh", "Rh", "Rh", "Rh", "Rh", "Rh", "Rh", "Rh", "Rh", "Rh", "Rh", "Rh", "Rh", "Rh", "Rh", "Rh", "Rh", "Rh", "Rh", "Rh", "Rh", "Rh", "Rh", "Rh", "Rh", "Rh", "Rh", "Rh", "Rh", "Rh", "Rh"], "positions_angstrom": [[-10.069, -3.197, 5.5], [-3.357, 0.0, 5.5], [-3.357, -3.197, 5.5], [-6.712, -3.198, 6.886], [-0.0, -0.0, 6.886], [-6.712, -0.0, 6.886], [-10.068, -1.599, 6.672], [-3.356, 1.599, 6.672], [-3.356, -1.599, 6.672], [-5.468, -4.796, 6.657], [-5.468, 1.598, 6.657], [-5.468, -1.599, 6.657], [-7.956, -1.599, 6.657], [-7.956, -4.796, 6.657], [-7.956, 1.598, 6.657], [-10.067, -3.198, 8.12], [-3.355, -0.0, 8.12], [-10.067, -0.0, 8.12], [-6.712, -3.197, 8.879], [-0.0, 0.0, 8.879], [-6.712, 0.0, 8.879], [-10.068, -3.197, 10.178], [-3.356, 0.0, 10.178], [-3.356, -3.197, 10.178], [-6.712, -1.599, 10.178], [-6.712, -4.796, 10.178], [-6.712, 1.599, 10.178], [-8.764, -1.599, 10.178], [-8.764, -4.796, 10.178], [-2.052, -1.599, 10.178], [-11.371, -1.599, 10.178], [-4.66, 1.599, 10.178], [-4.66, -1.599, 10.178], [-6.712, -3.183, 11.523], [-0.005, -0.021, 11.527], [-6.711, 0.002, 11.507], [-10.084, -3.199, 12.209], [-3.395, 0.016, 12.178], [-3.329, -3.216, 12.177], [-6.69, -3.221, 13.689], [-0.053, 0.018, 13.688], [-6.712, -0.009, 13.579], [-10.077, -1.603, 13.464], [-3.369, 1.604, 13.467], [-3.363, -1.602, 13.403], [-5.389, -4.836, 13.478], [-5.406, 1.594, 13.712], [-5.41, -1.581, 13.521], [-8.038, -1.593, 13.667], [-8.058, -4.766, 13.452], [-8.026, 1.557, 13.554], [-10.062, -3.189, 14.846], [-3.329, -0.033, 14.678], [-3.407, -3.17, 14.687], [-11.201, -2.314, 16.534], [-13.82, -2.902, 16.442], [-14.509, -5.449, 16.523], [-15.848, -0.949, 16.557], [-16.542, -3.51, 16.612], [-10.499, 0.274, 16.605], [-18.608, -1.634, 16.545], [-19.272, -4.159, 16.489], [-13.204, -0.321, 16.441], [-15.119, 1.588, 16.545], [-10.006, -1.204, 18.684], [-12.667, -1.829, 18.632], [-13.372, -4.375, 18.676], [-14.69, 0.081, 18.686], [-15.366, -2.45, 18.652], [-16.057, -5.02, 18.671], [-17.393, -0.56, 18.694], [-18.074, -3.111, 18.671], [-12.013, 0.717, 18.654], [-20.743, -3.748, 18.666], [-8.854, -0.135, 20.801], [-11.539, -0.774, 20.801], [-12.21, -3.332, 20.801], [-13.553, 1.144, 20.801], [-14.224, -1.414, 20.801], [-14.895, -3.972, 20.801], [-16.238, 0.505, 20.801], [-16.909, -2.053, 20.801], [-17.58, -4.611, 20.801], [-19.593, -2.693, 20.801], [-11.092, -2.266, 22.988], [-13.776, -2.906, 22.988], [-14.448, -5.464, 22.988], [-15.79, -0.987, 22.988], [-16.461, -3.545, 22.988], [-10.421, 0.292, 22.988], [-18.475, -1.627, 22.988], [-19.146, -4.185, 22.988], [-13.105, -0.348, 22.988], [-15.119, 1.571, 22.988]]}, "run_times": ["search of a film's placings with PET-MAD (94 atoms): 44 s on 16 vCPUs (Intel Xeon).", "r²SCAN+rVV10 relaxation of a slab, 5 runs (40 to 94 atoms): 26 to 249 s each on 16 vCPUs (AMD EPYC).", "r²SCAN+rVV10 levels of a slab (94 atoms): 85 s on 16 vCPUs (AMD EPYC)."]}